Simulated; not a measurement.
{"formula": "Cs3AgCo2Br8", "space_group": "P-3m1", "property": "orbital make-up of the electronic states", "method": {"name": "r²SCAN+U+rVV10 (U = 2.3 eV on Co), with Löwdin's projections of the states", "program": "our DFT code", "known_error": "In our tests on eleven compounds of Cr to Ni, VASP's U, which acts on other orbitals than our DFT code's, gave the d states 1 to 9 points more of the valence edge, in one made the lowest empty state another band's, and moved the d states' centre up by up to 0.4 eV and the anion's p down by up to 0.6 in the five where those were compared, while another choice of orbitals often changes a share by 10 to 60% of itself."}, "notes": ["Our DFT code projects the states on free atoms' orbitals, made orthogonal by Löwdin's method, and our own script averages over energy, so counts and shares are approximate.", "A shell's centre is the mean energy of the middle 80% of its filled states, over all its element's atoms, and its marks are the means around their 10% and 90% points. Its count includes its share of the bonds, so a formally empty shell has one too.", "Energies are from the valence-band top, and states are counted down to −12 eV, or −17 for Cs 5p and Br 4p. A shell may have gaps between its marks, so its centre is a mean and needn't be a level. Weight in a distant band can pull a mark far out, and the centre too.", "The U lowers the filled states of the shell that it acts on and raises the empty ones, so these figures depend on its size.", "The shares of the highest filled and the lowest empty state are means over any states that are degenerate with them. Those within 0.3 eV can differ, since a flatter band nearby can outweigh that state.", "The rest of the states lies in shells that aren't named, such as most elements' outer s, or in no orbital, as between the atoms. Most metals' empty p shells aren't projected on, so their neighbours' counts and shares take in part of that weight.", "The empty d shell of Cs isn't projected on, so the other atoms' shares take in part of that weight.", "These states are calculated without spin–orbit coupling, which would split Br 4p and Cs 5p.", "The remaining notes are on the crystal's structure and ground state.", "In our tests on five chlorides and bromides, the gap in r²SCAN with a U was up to 1.5 eV too narrow.", "r²SCAN+U+rVV10 can choose the wrong magnetic order, or give one to a crystal that really has none."], "caution": "The crystal's structure or ground state is in some doubt; see the notes after the results.", "values": {"filled_shells": {"Cs 5p": {"electrons_per_atom": 6.0, "centre_eV": -7.12, "lower_mark_eV": -7.2, "upper_mark_eV": -7.0}, "Ag 4d": {"electrons_per_atom": 9.9, "centre_eV": -2.2, "lower_mark_eV": -3.4, "upper_mark_eV": -0.7}, "Co 3d": {"electrons_per_atom": 7.3, "centre_eV": -3.4, "lower_mark_eV": -5.0, "upper_mark_eV": -0.8}, "Br 4p": {"electrons_per_atom": 5.6, "centre_eV": -1.76, "lower_mark_eV": -3.7, "upper_mark_eV": -0.6}}, "shares_within_0.3_eV_of_the_valence_band_top_percent": {"Br 4p": 66, "Ag 4d": 24, "Co 3d": 7, "the rest": 2}, "shares_within_0.3_eV_of_the_conduction_band_bottom_percent": {"Co 3d": 80, "Br 4p": 9, "the rest": 11}, "shares_of_the_highest_filled_state_percent": {"Br 4p": 70, "Ag 4d": 23, "Co 3d": 6, "the rest": 2}, "shares_of_the_lowest_empty_state_percent": {"Co 3d": 69, "Br 4p": 7, "the rest": 24}}, "structure": {"cell": {"a": 7.566, "c": 9.86}, "sites": [["Cs", "1a", 0, 0, 0], ["Cs", "2d", "1/3", "2/3", 0.3746], ["Ag", "1b", 0, 0, 0.5], ["Co", "2d", "1/3", "2/3", 0.7849], ["Br", "2d", "1/3", "2/3", 0.0244], ["Br", "6i", 0.1641, 0.8359, 0.6864]], "relaxed_in": "r²SCAN+U+rVV10 (U = 2.3 eV on Co)", "starting_structure": "a calculated one from the Alexandria database"}, "ground_state": {"method": "r²SCAN+U+rVV10", "program": "our DFT code", "energy_above_hull_meV_per_atom": 31, "magnetic_order": "antiferromagnetic"}, "notes_on_the_results": {"notes": ["The highest energy at which Cs 5p holds most of the states is −7.04 eV, and the next band begins 1.90 eV above that.", "The remaining notes are on the crystal's structure and ground state.", "The electrons with a U may settle in several states, and this is the lowest that a search found in this cell."]}, "run_times": {"this_property": ["Our DFT code, r²SCAN+U+rVV10 single point with density of states (28 atoms, 36 k-points, 240-point k-mesh for the density of states, spin-polarised): 2.3 min on 16 vCPUs (AMD EPYC)."]}}